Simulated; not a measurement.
{"formula": "Pd14PtCu", "space_group": "Amm2", "property": "plasma frequency and Fermi velocity", "method": {"name": "r²SCAN", "program": "The DFT code and BoltzTraP2 26.3.1", "known_error": "In our tests on 28 metals, its plasma frequencies missed the measured ones by 13% in the median and were mostly too high, most of all in the magnets Fe and FeSn, at 1.7 and 2.6 times the measured."}, "notes": ["BoltzTraP2 interpolated the bands from 7515 irreducible k-points. The sums over the Fermi surface are at 300 K, without spin–orbit coupling. The plasma frequency is Drude's, unscreened. All electrons are taken to have one mean free path λ, which isn't calculated. Correlations that make electrons heavier are left out.", "These are the figures of the magnetic order that is given, and can change much with that order.", "The remaining notes are on the crystal's structure and ground state.", "The magnetic orders were compared without spin–orbit coupling, which is strong on Pt, and can change which is lowest."], "caution": "The crystal's structure or ground state is in some doubt; see the notes after the results.", "values": {"plasma_frequency_eV": 4.71, "rms_fermi_velocity_1e5_m_per_s": 3.23, "resistivity_times_mean_free_path_1e-16_ohm_m2": 9.14, "lowest_plasma_frequency_eV": 4.19, "highest_plasma_frequency_eV": 5.02, "resistivity_times_mean_free_path_along_best_axis_1e-16_ohm_m2": 8.36, "resistivity_times_mean_free_path_along_worst_axis_1e-16_ohm_m2": 10.8, "spin_polarisation_of_current_percent": 15}, "structure": {"cell": {"a": 9.052, "b": 5.496, "c": 9.531}, "sites": [["Pd", "2a", 0, 0, 0.0001], ["Pd", "2a", 0, 0, 0.5], ["Pd", "4c", 0.25, 0, 0.167], ["Pd", "4c", 0.2522, 0, 0.668], ["Pd", "4d", 0, 0.2494, 0.7505], ["Pd", "4e", 0.5, 0.2498, 0.0844], ["Pd", "8f", 0.2543, 0.2483, 0.916], ["Pt", "2b", 0.5, 0, 0.3328], ["Cu", "2b", 0.5, 0, 0.8333]], "relaxed_in": "r²SCAN", "starting_structure": "a calculated one from the Alexandria database"}, "ground_state": {"method": "r²SCAN", "program": "dft", "energy_above_hull_meV_per_atom": 20, "magnetic_order": "ferromagnetic"}, "notes_on_the_results": {"notes": ["The plasma frequency is 5.02 eV along c, 4.87 along b and 4.19 along a, with a root mean square of 4.71.", "The resistivity times λ is 8.36 × 10⁻¹⁶ Ω m² along c, 8.61 along b and 10.8 along a, with a harmonic mean of 9.14.", "The mean plasma frequency is 3.58 eV for the majority spin and 3.06 eV for the minority spin, which add in squares. In these sums the two spins have 0.23 and 0.98 states per eV and atom, with root-mean-square velocities of 5.64 and 2.34 × 10⁵ m/s. With one relaxation time, the current's spin polarisation is 15%, in favour of the majority spin.", "The remaining notes are on the crystal's structure and ground state.", "DFT often gives a metal weak moments that the real one lacks, so this one's may not be real."]}, "run_times": {"this_property": ["r²SCAN single point with band energies, 60 runs (16 atoms, 1,008 k-points, spin-polarised): from 79 s (bands at 65 k-points) to 7.4 min (bands at 160 k-points) on 16 vCPUs, summing to 3.6 h.", "BoltzTraP2, band interpolation and Boltzmann transport, 5 runs (16 atoms, 49 bands): from 14 s (65 irreducible k-points) to 83 s (2,778 irreducible k-points) on 4 vCPUs (AMD EPYC), summing to 3.2 min.", "BoltzTraP2, band interpolation and Boltzmann transport (16 atoms, 49 bands, 7,515 irreducible k-points): 3.9 min on 32 vCPUs (AMD EPYC).", "Together these used 61 vCPU-hours."]}}